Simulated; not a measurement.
{"formula": "BaInF5", "space_group": "C2/c", "property": "refractive index and optical absorption", "method": {"name": "r²SCAN by independent particles, moved to HSE06's gap, without excitons, local fields, phonons or spin–orbit coupling", "program": "dft", "known_error": "In our tests on 54 crystals with direct gaps over 1.2 eV, it missed the refractive index measured below the gap by 3% on average, while Abbe numbers were about a quarter too high, and absorption near the edge was often only half the measured."}, "notes": ["The onsets rest on HSE06's gap, which is too narrow in such halides, and leave out excitons, which lower a real edge and so take back part of that error. In our tests on five, that gap lay from 1.5 eV under the measured edge of absorption to 0.3 above it.", "The remaining notes are on the crystal's structure and ground state.", "The gap of a halide in r²SCAN is typically 25 to 35% too narrow, by our tests."], "caution": "The crystal's structure or ground state is in some doubt; see the notes after the results.", "structure": {"cell": {"a": 10.047, "b": 7.243, "c": 8.423, "beta": 114.93}, "sites": [["Ba", "4e", 0, 0.4564, 0.25], ["In", "4a", 0, 0, 0], ["F", "4e", 0, 0.0667, 0.25], ["F", "8f", 0.0086, 0.2856, 0.9735], ["F", "8f", 0.2218, 0.0152, 0.613]], "relaxed_in": "r²SCAN", "starting_structure": "a calculated one from the Alexandria database"}, "values": {"refractive_index_at_long_wavelengths": 1.42, "electronic_permittivity": 2.03, "refractive_index_at_589_nm": 1.43, "refractive_index_at_589_nm_by_polarisation": {"at 3° from c": 1.43, "along b": 1.43, "nearly perpendicular to the bc plane": 1.44}, "birefringence_at_long_wavelengths": 0.009, "birefringence_at_589_nm": 0.01, "abbe_number": 80, "onset_of_direct_absorption_at_1_per_μm_eV": 7.67, "onset_above_band_gap_eV": 0.41, "onset_of_direct_absorption_at_10_per_μm_eV": 8.18, "direct_absorption_at_589_nm_per_μm": 0, "efficiency_of_an_ideal_solar_cell_0.5_μm_thick_by_direct_absorption_percent": 0.0}, "ground_state": {"method": "r²SCAN", "program": "dft", "energy_above_hull_meV_per_atom": 69, "magnetic_order": "none"}, "notes_on_the_results": {"notes": ["Every transition is moved up by 1.26 eV, which makes the least direct gap 7.26 eV, as in HSE06. That is also its band gap.", "The transition across r²SCAN's least direct gap, at Γ, is forbidden or nearly so: its Kane energy 2|p|²/m is under 0.01 eV. The first transition at that point whose mean Kane energy is 1 eV or more lies 0.68 eV higher.", "Direct absorption that is under 1 per μm, but can still matter in a thick piece, begins at the least direct gap of 7.26 eV.", "Some polarisation reaches 1 per μm at 7.61 eV, and at 7.80 eV all of them do, a spread of 0.19 eV. The first polarisation lies along b and the last nearly perpendicular to the bc plane, 90° apart.", "Up to 14 eV, the mean ε₂, smoothed by 0.1 eV, has peaks of 1.0 at 9.3 eV, 1.9 at 11.9 eV and 1.7 at 13.4 eV.", "The remaining notes are on the crystal's structure and ground state.", "Another structure of this formula, one from the Materials Project in space group P2_1/c, lies 48 meV per atom below the crystal."]}, "run_times": {"this_property": ["HSE06 single point with band energies (14 atoms, 18 k-points, bands at 6 k-points): 14 s on 16 vCPUs (AMD EPYC).", "r²SCAN single point with independent-particle optics (14 atoms, 60 k-points, 126 bands, k·p interpolation between the k-points): 84 s on 4 vCPUs (AMD EPYC).", "r²SCAN single point with independent-particle optics (14 atoms, 60 k-points, 1 k-point for the optics, 46 empty bands): 21 s on 4 vCPUs (AMD EPYC).", "Together these used 11 vCPU-minutes."]}}